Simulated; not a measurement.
{"formula": "Ca5YIn6", "space_group": "Immm", "property": "relaxed structure and formation energy", "method": {"name": "r²SCAN", "program": "dft", "known_error": "On alloys and other crystals with few anions or none in our tests, it missed measured formation enthalpies by 0.05 eV per atom and volumes by 1.5% on average. Its competing phases and elements may have used one too. Put on one zero, their energies agreed within 0.13 meV per atom in nine of ten, but about one magnetic run in fifty ended in another state."}, "notes": ["A learned potential took the relaxation's first steps, and DFT finished it. No distortion of lower symmetry was looked for, except any that an order of spins or orbitals brings, so the crystal may be unstable against one.", "The hull is built from a list of measured and predicted phases of these elements, in the same method. Most of those were relaxed by a learned potential and then loosely by DFT, which in a few left the potential's cell as it was.", "In our tests the cohesive energies of 22 transition metals missed by 0.4 eV per atom on average, and a compound carries its elements' errors in proportion.", "The states at the Fermi level are averaged over about 0.1 eV.", "A label such as Ca1 counts that element's sites, in the structure's order.", "The formation energy is relative to fcc Ca, hcp Y (ferromagnetic in r²SCAN, unlike the real metal; the moments lower that metal by about 40 meV per Y atom) and tetragonal In.", "Our list of phases has no other structure of this formula, so none was compared."], "structure": {"cell": {"a": 5.404, "b": 7.647, "c": 16.213}, "sites": [["Ca", "2a", 0, 0, 0], ["Ca", "4i", 0, 0, 0.3288], ["Ca", "4j", 0.5, 0, 0.1656], ["Y", "2d", 0.5, 0, 0.5], ["In", "4h", 0, 0.2436, 0.5], ["In", "8l", 0, 0.2543, 0.1639]], "relaxed_in": "r²SCAN", "before_relaxation": {"source": "a calculated one from the Alexandria database", "space_group": "Immm", "cell": {"a": 5.392, "b": 7.78, "c": 16.168}, "sites": [["Ca", "2a", 0, 0, 0], ["Ca", "4i", 0, 0, 0.329], ["Ca", "4j", 0.5, 0, 0.1658], ["Y", "2d", 0.5, 0, 0.5], ["In", "4h", 0, 0.2431, 0.5], ["In", "8l", 0, 0.254, 0.1639]]}}, "values": {"formation_energy_eV_per_atom": -0.585, "energy_above_hull_meV_per_atom": 6, "cohesive_energy_eV_per_atom": 3.0, "band_gap_eV": 0.0, "states_at_fermi_level_per_eV_per_atom": 0.47, "unenhanced_sommerfeld_coefficient_mJ_per_K2_per_mol_of_atoms": 1.11, "density_g_per_cm3": 4.85, "volume_Å3_per_atom": 27.92, "magnetic_order": "none", "dimensions_of_bonding": 3, "is_polar": false, "nearest_neighbours_Å": {"Y–In": 3.25, "Ca–In": 3.29}, "neighbours": {"Ca1": "8 In (4 at 3.29 and 4 at 3.34 Å), 4 Ca at 3.81 Å and 2 Y at 3.82 Å", "Ca2": "8 In (4 at 3.29, 2 at 3.31 and 2 at 3.34 Å), 4 Ca (2 at 3.78 and 2 at 3.82 Å) and 2 Y at 3.87 Å", "Ca3": "8 In (6 at 3.33 and 2 at 3.34 Å) and 6 Ca (2 at 3.78, 2 at 3.81 and 2 at 3.82 Å)", "Y": "8 In (4 at 3.25 and 4 at 3.28 Å) and 6 Ca (2 at 3.82 and 4 at 3.87 Å)", "In1": "2 Y at 3.28 Å, 6 Ca (2 at 3.33 and 4 at 3.34 Å) and 5 In (1 at 3.73 and 4 at 3.79 Å)", "In2": "1 Y at 3.25 Å and 7 Ca at 3.29 to 3.34 Å"}, "lowest_mixture_of_other_formulas": [{"formula": "CaIn", "space_group": "I4/mmm", "share_of_atoms": 0.833, "formation_energy_eV_per_atom": -0.586, "structure_is_from": "the Materials Project"}, {"formula": "YIn", "space_group": "Cmcm", "share_of_atoms": 0.167, "formation_energy_eV_per_atom": -0.621, "structure_is_by_analogy": true}], "energy_above_that_mixture_meV_per_atom": 6}, "notes_on_the_results": {"notes": ["The YIn in the mixture lies 17 meV per atom below a measured form, which is in space group Pm-3m (COD 1539397).", "The relaxed crystal is itself among the listed phases, one from Alexandria.", "No moments survive from a start with parallel spins."]}, "run_times": {"relaxation_and_ground_state": ["The learned potential PET-MAD, first guess at the structure, which DFT may not use (12 atoms): 10 s on 4 vCPUs (Intel Xeon).", "r²SCAN single point, 3 runs (12 atoms): from 14 s (120 k-points, light settings) to 31 s (243 k-points) on 4 vCPUs (AMD EPYC), summing to 68 s.", "r²SCAN single point (12 atoms, 120 k-points, spin-polarised, light settings): 9 s on 16 vCPUs (Intel Xeon).", "r²SCAN relaxation (12 atoms, 135 k-points, 4 steps): 13 s on 16 vCPUs (AMD EPYC).", "r²SCAN single point with band energies (12 atoms, 135 k-points, bands at 110 k-points): 19 s on 16 vCPUs (AMD EPYC).", "Together these used 16 vCPU-minutes."]}}